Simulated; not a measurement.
{"formula": "SrPt2Au4", "space_group": "I4/mmm", "property": "Mössbauer parameters", "of": {"nucleus": "197Au"}, "method": {"name": "r²SCAN", "program": "dft", "known_error": "Those of linear gold(I) were 11 to 38% too small, and those of square-planar gold(III) up to 1.9 mm/s off, most of all where the measured one is near zero."}, "notes": ["Spin–orbit coupling is left out, which can move the gradients at and beside Pt and Au. In our tests it moved some heavy elements' by next to nothing, and Bi's in Bi₂Se₃ by over half.", "Where the asymmetry is near 1, the signs and Vzz's axis say little."], "values": {"sites": {"Au": {"isomer_shift_mm_per_s": null, "quadrupole_splitting_mm_per_s": 2.75, "Vzz_1e21_V_per_m2": 23.2, "asymmetry": 0.87, "Vzz_axis": "at right angles to c (towards a neighbouring Sr)"}}}, "structure": {"cell": {"a": 6.989, "c": 5.476}, "sites": [["Sr", "2a", 0, 0, 0], ["Pt", "4d", 0, 0.5, 0.25], ["Au", "8h", 0.3014, 0.3014, 0]], "relaxed_in": "r²SCAN", "starting_structure": "a calculated one from the Alexandria database"}, "ground_state": {"method": "r²SCAN", "program": "dft", "energy_above_hull_meV_per_atom": 57, "magnetic_order": "none"}, "notes_on_the_results": {"notes": ["The parameters are for atoms at rest. Velocities are for the γ ray of 77.3 keV. The splitting has the sign of eQVzz, for the ground level's tabulated quadrupole moment Q of +547 mb (Stone, IAEA, INDC(NDS)-0833, 2021).", "At Au the isomer shift comes out as +1.87 mm/s.", "By Löwdin's projections in the DFT code, Au's d orbitals hold 9.71 electrons, and dxy + dx²−y² − (dxz + dyz)/2 − dz² is −0.02, with z along the axis of Vzz. These counts move charge from anions to cations, so they compare only between sites with like neighbours, and to about 0.03 electron. A positive imbalance makes Vzz more positive, but uneven p orbitals, which aren't counted, often outweigh it.", "The isomer shift is against a source in Pt, from the density at the nucleus by a straight line that is fitted to the measured shifts of 12 sites. It misses those by nearly a fifth of their range, so the shift isn't given as a value."]}, "run_times": {"this_property": ["r²SCAN single point with electric field gradients (7 atoms, 2,880 k-points): 50 s on 4 vCPUs (Intel Xeon).", "r²SCAN single point with electric field gradients on a coarser k-mesh as a check (7 atoms, 1,372 k-points): 23 s on 4 vCPUs (Intel Xeon).", "r²SCAN single point (7 atoms, 9×9×9 k-mesh): 21 s on 4 vCPUs (AMD EPYC).", "Together these used 6.3 vCPU-minutes."]}}